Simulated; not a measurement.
{"formula": "Rb3CeY2Te6", "space_group": "C2/m", "property": "orbital make-up of the electronic states", "method": {"name": "r²SCAN+rVV10, with Löwdin's projections of the states", "program": "our DFT code", "known_error": "In our tests on 61 crystals, our DFT code and VASP agreed within 0.05 eV on a centre and 1 point on a share nine times in ten, but another choice of orbitals often changes a share by 10 to 60% of itself, and typically moves a centre by 0.1 eV, or by 0.3 for an early metal's d and 0.7 for a metal's p."}, "notes": ["Our DFT code projects the states on free atoms' orbitals, made orthogonal by Löwdin's method, and our own script averages over energy, so counts and shares are approximate.", "A shell's centre is the mean energy of the middle 80% of its filled states, over all its element's atoms, and its marks are the means around their 10% and 90% points. Its count includes its share of the bonds, so a formally empty shell has one too.", "Energies are from the valence-band top, and states are counted down to −12 eV, or −17 for Rb 4p, Ce 5d, Y 4d, Te 5s and Te 5p. A shell may have gaps between its marks, so its centre is a mean and needn't be a level. Weight in a distant band can pull a mark far out, and the centre too.", "The shares of the highest filled and the lowest empty state are means over any states that are degenerate with them. Those within 0.3 eV can differ, since a flatter band nearby can outweigh that state.", "The rest of the states lies in shells that aren't named, such as most elements' outer s, or in no orbital, as between the atoms. Most metals' empty p shells aren't projected on, so their neighbours' counts and shares take in part of that weight.", "The d shells of Ce and Y are wide enough to take in part of the neighbours' states, so their weight in the filled states can be too high.", "These states are calculated without spin–orbit coupling, which would split Ce 4f, Rb 4p and Te 5p.", "The remaining notes are on the crystal's structure and ground state.", "r²SCAN leaves the 4f electron of trivalent Ce at the Fermi level, which can make an insulator a metal. A partly filled 4f shell has several states in r²SCAN, and a calculation can end in one that is up to 0.1 eV per atom above the lowest.", "r²SCAN+rVV10 can choose the wrong magnetic order, or give one to a crystal that really has none."], "caution": "The crystal's structure or ground state is in some doubt; see the notes after the results.", "values": {"filled_shells": {"Rb 4p": {"electrons_per_atom": 6.0, "centre_eV": -11.71, "lower_mark_eV": -11.9, "upper_mark_eV": -11.3}, "Ce 5d": {"electrons_per_atom": 1.8, "centre_eV": null, "lower_mark_eV": null, "upper_mark_eV": -1.7}, "Ce 4f": {"electrons_per_atom": 1.2, "centre_eV": -0.16, "lower_mark_eV": -1.5, "upper_mark_eV": 0.0}, "Y 4d": {"electrons_per_atom": 1.8, "centre_eV": null, "lower_mark_eV": null, "upper_mark_eV": -1.7}, "Te 5s": {"electrons_per_atom": 1.7, "centre_eV": -10.55, "lower_mark_eV": -11.3, "upper_mark_eV": -10.3}, "Te 5p": {"electrons_per_atom": 4.8, "centre_eV": -2.18, "lower_mark_eV": -3.2, "upper_mark_eV": -1.3}}, "shares_within_0.3_eV_of_the_valence_band_top_percent": {"Ce 4f": 100}, "shares_within_0.3_eV_of_the_conduction_band_bottom_percent": {"Ce 4f": 78, "Y 4d": 11, "Ce 5d": 4, "Te 5p": 3, "the rest": 4}, "shares_of_the_highest_filled_state_percent": {"Ce 4f": 100}, "shares_of_the_lowest_empty_state_percent": {"Ce 4f": 60, "Y 4d": 21, "Ce 5d": 9, "Te 5p": 2, "the rest": 7}, "other_spins_edge_below_the_valence_band_top_eV": 0.68, "other_spins_edge_above_the_conduction_band_bottom_eV": 0.06, "top_and_bottom_have_opposite_spins": false}, "structure": {"cell": {"a": 7.88, "b": 13.65, "c": 8.83, "beta": 107.32}, "sites": [["Rb", "2a", 0, 0, 0], ["Rb", "4g", 0, 0.3362, 0], ["Ce", "2d", 0, 0.5, 0.5], ["Y", "4h", 0, 0.167, 0.5], ["Te", "4i", 0.2255, 0, 0.7031], ["Te", "8j", 0.2393, 0.329, 0.7044]], "relaxed_in": "r²SCAN+rVV10", "starting_structure": "a calculated one from the Alexandria database"}, "ground_state": {"method": "r²SCAN+rVV10", "program": "our DFT code", "energy_above_hull_meV_per_atom": 2, "magnetic_order": "ferromagnetic", "kind_of_order_is_decided_in_this_method": false}, "notes_on_the_results": {"notes": ["Part of Ce 5d lies far down, among the s bands, which pull its lower mark down to −9.3 eV, and can pull its centre too, which comes out at −2.97 eV, so neither is given as a value.", "Part of Y 4d lies far down, among the s bands, which pull its lower mark down to −8.9 eV, and can pull its centre too, which comes out at −2.86 eV, so neither is given as a value.", "The highest energy at which Rb 4p holds most of the states is −11.55 eV, and the next band begins 0.30 eV above that.", "The remaining notes are on the crystal's structure and ground state.", "The magnetic order is undecided, since the lowest states are too close to rank with confidence.", "The magnetic order is in doubt, since the runs that ranked the orders may have filled the orbitals differently.", "Beside the open 4f shell of trivalent Ce, the gap in r²SCAN+rVV10 usually opens at the 4f levels, and one of this size was typically a third of HSE06's in our tests."]}, "run_times": {"this_property": ["Our DFT code, r²SCAN+rVV10 single point with density of states (12 atoms, 48 k-points, 567-point k-mesh for the density of states, spin-polarised): 4.9 min on 16 vCPUs (Intel Xeon)."]}}